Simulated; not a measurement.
{"formula": "Sr2DySbO6", "space_group": "P2_1/c", "property": "large polarons", "method": {"name": "r²SCAN, by Fröhlich's model and Feynman's solution of it, from the band masses, the Born charges and the vibrations at Γ", "program": "our DFT code", "known_error": "In our tests on six simple semiconductors and halides, the electrons' coupling lay within 20% of the value that follows from measurements in five (listed by Devreese, arXiv:cond-mat/0004497) and was half of it in CuCl (whose measured phonon we took from memory), and holes, edges of d or f bands and compounds of Pb, Bi or Po weren't tested; none of those tests used our PAW files with 4f in the core."}, "notes": ["Spin–orbit coupling is left out. Where an edge is made of the levels of Sb, other than s levels, it can change that carrier's mass severalfold, and the other values change with the mass.", "With 4f held in the core, the band edges are those of the other electrons, and the real crystal may have a 4f level between them.", "Masses are in electron masses, at the polar phonons' energy from each band edge, and α is the Fröhlich coupling. The model leaves out short-range forces, which can trap a carrier whatever its α.", "Here k is in the reciprocal vectors of the cell that is given.", "The remaining notes are on the crystal's structure and ground state.", "Dy is calculated as trivalent, with its 4f electrons held in the core, so their moment and levels are left out. Its PAW file is pslibrary's, regenerated with an added f projector that was set by agreement with VASP.", "The gap in r²SCAN is usually too narrow, but the 4f levels that are left out, above all Pr's and Tb's, can really lie inside a wide gap, and make the real one narrower still.", "The ground state's values with spin–orbit coupling are our DFT code's without it, plus the changes that VASP finds in r²SCAN, since our DFT code can't add it with our PAW files that hold 4f electrons in the core."], "caution": "Some of these results are doubtful; see the notes after them.", "values": {"electron_frohlich_coupling": 2.1, "electron_polaron_binding_meV": 129, "electron_polaron_mass_m_e": 0.63, "hole_frohlich_coupling": null, "hole_polaron_binding_meV": null, "hole_polaron_mass_m_e": null, "mean_longitudinal_polar_phonon_meV": 60}, "structure": {"cell": {"a": 5.815, "b": 5.865, "c": 10.07, "beta": 125.04}, "sites": [["Sr", "4e", 0.2583, 0.0329, 0.7505], ["Dy", "2a", 0, 0, 0], ["Sb", "2d", 0.5, 0, 0.5], ["O", "4e", 0.1894, 0.02, 0.2651], ["O", "4e", 0.2683, 0.7007, 0.039], ["O", "4e", 0.3437, 0.2279, 0.0413]], "relaxed_in": "r²SCAN", "starting_structure": "a calculated one from the Materials Project"}, "ground_state": {"method": "r²SCAN", "program": "our DFT code", "energy_above_hull_meV_per_atom": 0, "magnetic_order_without_4f_moments": "none"}, "notes_on_the_results": {"notes": ["ε∞ is 3.72 and ε₀ is 16.8, and 1/ε∞ − 1/ε₀, as a mean over directions, is 0.209. The longitudinal polar modes that screen most lie between 29 and 89 meV. One mean stands for them only roughly.", "Electrons, at Γ: the conductivity mass is 0.42, and α uses ⟨√m⟩² = 0.42. Summed over the polar modes, α is 2.10, and with a mean phonon of 60 meV the length √(ħ/2mω) is 12.3 Å. The polaron is bound by 129 meV, and its mass is 0.63.", "Holes, at the zone-boundary point k = (0.5, 0.5, −0.5): the conductivity mass is 6.3, and α uses ⟨√m⟩² = 7.2, over 2 bands. Summed over the polar modes, α is 8.66, and with a mean phonon of 60 meV the length √(ħ/2mω) is 3.0 Å. The polaron is bound by 649 meV, and its mass is 590. With the band's anisotropy, the coupling is taken to add to the polaron's mass as α = 9.67 would in a round band. The bands' mixing, which is left out, would make the polaron heavier. By direction and band, the masses run from about 3.0 to 21 or more, so one mass stands for them only roughly. The polaron's binding and mass are unsure, since so strongly coupled a carrier may well trap itself and hop, which a large polaron's model doesn't describe. None of these numbers for the holes counts as a value, since in r²SCAN another valley at a point near k = (0.5, 0, 0), or a flat stretch of the band, lies within 0.05 eV of their edge, and the model leaves that out.", "The remaining notes are on the crystal's structure and ground state.", "Learned potentials relaxed some other structures of this formula and put them higher, and DFT didn't calculate them, so one may still be lower."]}, "run_times": {"this_property": ["Our DFT code, r²SCAN DFPT Γ-point phonons, permittivity and Born charges with their ground state (20 atoms, 36 k-points, 144-point k-mesh for the field's response in a reduced basis): 8.0 min on 16 vCPUs (AMD EPYC).", "Our DFT code, r²SCAN single point with band energies, 5 runs (20 atoms, 36 k-points): from 5 s (bands at 45 k-points) to 15 s (bands at 105 k-points) on 16 vCPUs, summing to 47 s.", "Together these used 2.3 vCPU-hours."]}}